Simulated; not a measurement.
{"formula": "Cs4ThNp3Se8", "space_group": "R-3m", "property": "relaxed structure and formation energy", "method": {"name": "r²SCAN+rVV10", "program": "dft", "known_error": "On compounds of Pa to Cm in our tests, with or without rVV10, it missed over 50 measured formation enthalpies by 0.07 to 0.08 eV per atom and 147 volumes by 2.2% on average."}, "notes": ["A learned potential took the relaxation's first steps, and DFT finished it. No distortion of lower symmetry was looked for, except any that an order of spins or orbitals brings, so the crystal may be unstable against one.", "The values with spin–orbit coupling rest on a further run, with no atom moved and the spins started along c. All the others leave it out. With Pa to Cm we haven't tested the coupling's effect on the formation energy against measurement, and it can differ much between functionals and between programs.", "The hull is built from a list of measured and predicted phases of these elements, in the same method. Most of those were relaxed by a learned potential and then loosely by DFT, which in a few left the potential's cell as it was.", "In our tests the cohesive energies of Th to Cm missed by up to 1 eV per atom.", "The states at the Fermi level are averaged over about 0.1 eV.", "A label such as Cs1 counts that element's sites, in the structure's order.", "The formation energy is relative to bcc Cs, fcc Th, α-Np and trigonal Se.", "Our list of phases has no other structure of this formula, so none was compared.", "A partly filled 5f shell has several states in r²SCAN, and a calculation can end in one that is up to 0.1 eV per atom above the lowest, with another gap and another ranking of the magnetic orders. In our tests, r²SCAN's volumes for metals with moments on uranium, plutonium or americium ran from 6% too small to 15% too large.", "The moments on neptunium are the spins alone, without the orbital moment, which opposes the spin and is usually as large or larger. The real moments on neptunium, and their order, may be quite different, and in many such metals they vanish.", "Thorium and neptunium have no stable isotopes, so this crystal is radioactive.", "r²SCAN+rVV10 can give a metal moments that are too large, or that the real one lacks, and can choose the wrong order."], "structure": {"cell": {"a": 8.633, "c": 25.072}, "sites": [["Cs", "3a", 0, 0, 0], ["Cs", "9e", 0.5, 0, 0], ["Th", "3b", 0, 0, 0.5], ["Np", "9d", 0.5, 0, 0.5], ["Se", "6c", 0, 0, 0.2304], ["Se", "18h", 0.1648, 0.8352, 0.5641]], "relaxed_in": "r²SCAN+rVV10", "before_relaxation": {"source": "a calculated one from the Alexandria database", "space_group": "R-3m", "cell": {"a": 8.682, "c": 25.196}, "sites": [["Cs", "3a", 0, 0, 0], ["Cs", "9e", 0.5, 0, 0], ["Th", "3b", 0, 0, 0.5], ["Np", "9d", 0.5, 0, 0.5], ["Se", "6c", 0, 0, 0.2277], ["Se", "18h", 0.1658, 0.8342, 0.5629]]}}, "values": {"formation_energy_eV_per_atom": -1.804, "energy_above_hull_meV_per_atom": 0, "cohesive_energy_eV_per_atom": 4.67, "band_gap_eV": 0.0, "states_at_fermi_level_per_eV_per_atom": 0.34, "unenhanced_sommerfeld_coefficient_mJ_per_K2_per_mol_of_atoms": 0.8, "density_g_per_cm3": 6.48, "volume_Å3_per_atom": 33.71, "magnetic_order": "ferromagnetic", "kind_of_order_is_decided_in_this_method": true, "net_moment_μB_per_formula_unit": 12.88, "formation_energy_with_spin_orbit_eV_per_atom": -1.732, "band_gap_with_spin_orbit_eV": 0.0, "states_at_fermi_level_with_spin_orbit_per_eV_per_atom": 0.41, "dimensions_of_bonding": 3, "is_polar": false, "nearest_neighbours_Å": {"Th–Se": 2.94, "Np–Se": 2.96, "Cs–Se": 3.57}, "neighbours": {"Cs1": "6 Se at 3.60 Å", "Cs2": "6 Se (4 at 3.57 and 2 at 3.59 Å)", "Th": "6 Se at 2.94 Å [ThSe₆ octahedron]", "Np": "6 Se (2 at 2.96 and 4 at 2.98 Å) [NpSe₆ octahedron, angles 86 to 94°]", "Se1": "3 Np at 2.96 Å and 3 Cs at 3.59 Å", "Se2": "1 Th at 2.94 Å, 2 Np at 2.98 Å and 3 Cs (2 at 3.57 and 1 at 3.60 Å)"}, "lowest_mixture_of_other_formulas": [{"formula": "CsNpSe2", "space_group": "P6_3/mmc", "share_of_atoms": 0.75, "formation_energy_eV_per_atom": -1.803, "structure_is_from": "Alexandria"}, {"formula": "Cs2ThSe3", "space_group": "C2/m", "share_of_atoms": 0.15, "formation_energy_eV_per_atom": -1.822, "structure_is_from": "Alexandria"}, {"formula": "CsTh3Se4", "space_group": "P6_3/mmc", "share_of_atoms": 0.1, "formation_energy_eV_per_atom": -1.79, "structure_is_by_analogy": true}], "energy_above_that_mixture_meV_per_atom": 0}, "notes_on_the_results": {"notes": ["Through its 6 Se, Th shares edges with 6 Np. Through its 6 Se, Np shares edges with 2 Th and 4 Np. That count leaves out Cs.", "Its Fermi level lies about 0.5 eV above a gap of about 0.6 eV, with 1 electron between them for every 16 atoms. DFT can miss strong correlation in the 5f bands of neptunium, so the real states at the Fermi level may be quite different."]}, "run_times": {"relaxation_and_ground_state": ["The learned potential PET-OMat, first guess at the structure, which DFT may not use (16 atoms): 7 s on 4 vCPUs (AMD EPYC).", "r²SCAN+rVV10 single point (16 atoms, 25 k-points, spin-polarised): 20 min on 4 vCPUs (Intel Xeon).", "r²SCAN+rVV10 single point, 4 runs (spin-polarised, light settings): from 42 s (16 atoms, 4×4×4 k-mesh) to 6.4 min (32 atoms, 32 k-points) on 16 vCPUs, summing to 9.8 min.", "r²SCAN+rVV10 single point, 6 runs (spin-polarised): from 8.5 min (32 atoms, 32 k-points, light settings) to 4.3 h (64 atoms, 128 k-points) on 32 vCPUs (Intel Xeon), summing to 7.8 h.", "r²SCAN+rVV10 relaxation (16 atoms, 108 k-points, spin-polarised, 5 steps): 9.9 min on 16 vCPUs (Intel Xeon).", "r²SCAN+rVV10 single point, with its SCF unconverged, 2 runs (16 atoms, spin-polarised): 3.6 min (432 k-points) and 7.7 min (8×8×8 k-mesh) on 16 vCPUs.", "r²SCAN+rVV10 single point, with its SCF unconverged, 2 runs (spin-polarised): 1.9 h (64 atoms, 128 k-points) and 2.4 h (32 atoms, 256 k-points) on 32 vCPUs (Intel Xeon).", "r²SCAN+rVV10 single point, out of memory, 2 runs (spin-polarised): 3 s (64 atoms, 128 k-points) and 4 s (32 atoms, 256 k-points) on 32 vCPUs (Intel Xeon).", "r²SCAN+rVV10 single point with band energies, with its SCF unconverged, 2 runs (16 atoms, 8×8×8 k-mesh, bands at 60 k-points, spin-polarised): 9.4 to 14 min each on 16 vCPUs (Intel Xeon).", "r²SCAN+rVV10 single point with band energies, 4 runs (16 atoms, 8×8×8 k-mesh, spin-polarised): from 11 min (bands at 60 k-points) to 14 min (bands at 3 k-points) on 32 vCPUs (Intel Xeon), summing to 49 min.", "r²SCAN+rVV10 single point with density of states (16 atoms, 50 k-points, 400-point k-mesh for the density of states, spin-polarised): 3.9 min on 16 vCPUs (AMD EPYC).", "r²SCAN+rVV10+SOC single point with density of states (16 atoms, 50 k-points, 400-point k-mesh for the density of states): 30 min on 16 vCPUs (Intel Xeon).", "Together these used 438 vCPU-hours."]}}